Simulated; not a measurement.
{"formula": "Sr3RhTiO7", "space_group": "I4mm", "property": "magnetocrystalline anisotropy and orbital moments", "method": {"name": "r²SCAN with spin–orbit coupling, by second variation with a local stand-in for r²SCAN's exchange–correlation kernel in the spins' response", "program": "dft", "known_error": "On 20 ferromagnetic metals in our tests, given their measured structures and orders, it had the measured easy direction for 15 and the anisotropy constant within a factor of two for 10, but another order can reverse its sign."}, "notes": ["These values belong to the calculated collinear order, which may well not be the real one, and another order would have others.", "The finest k-mesh has 2,304 points, with 94 empty bands and a smearing of 0.1 eV.", "An element's sites are numbered as they come in the structure.", "The remaining notes are on the crystal's structure and ground state.", "Without a U, r²SCAN can turn an insulating oxide or halide with moments into a metal.", "r²SCAN can give a metal moments that are too large, or that the real one lacks, and can choose the wrong order."], "caution": "The crystal's structure or ground state is in some doubt; see the notes after the results.", "structure": {"cell": {"a": 3.905, "c": 20.404}, "sites": [["Sr", "2a", 0, 0, 0], ["Sr", "2a", 0, 0, 0.1835], ["Sr", "2a", 0, 0, 0.3689], ["Rh", "2a", 0, 0, 0.7819], ["Ti", "2a", 0, 0, 0.5863], ["O", "2a", 0, 0, 0.4908], ["O", "2a", 0, 0, 0.6828], ["O", "2a", 0, 0, 0.8808], ["O", "4b", 0, 0.5, 0.0874], ["O", "4b", 0, 0.5, 0.2801]], "relaxed_in": "r²SCAN", "starting_structure": "a calculated one, made by putting other elements into a structure from the Materials Project or the Crystallography Open Database and relaxing it with the learned potential PET-OMat"}, "values": {"anisotropy_constant_MJ_per_m3": null}, "ground_state": {"method": "r²SCAN", "program": "dft", "energy_above_hull_meV_per_atom": 13, "magnetic_order": "ferromagnetic", "kind_of_order_is_decided_in_this_method": false}, "notes_on_the_results": {"notes": ["None of the figures below is given as a value, since it is an oxide or a halide that comes out as a metal, which is often false and then spoils the anisotropy.", "Spin–orbit coupling is added to the collinear state by second variation. In r²SCAN the spin moments within atomic spheres are Rh 0.57, O5 0.16 μB. The net spin moment gives μ₀M = 0.08 T.", "The easy axis comes out as c. Spins at right angles to it, along a, cost 0.92 meV per magnetic atom more, so K = 0.95 MJ/m³, to within about 0.15 from the k-points and their smearing.", "Orbital moments within atomic spheres, in second variation, with the spins along c and then along a, and positive where parallel to the atom's spin: Rh 0.049 and 0.055; O2 0.003 and 0.001; O5 0.005 and 0.010 μB.", "The remaining notes are on the crystal's structure and ground state.", "The magnetic order is undecided, since the lowest states are too close to rank with confidence.", "The ground state leaves out spin–orbit coupling, which is strong on Rh, and can change or remove the moments, and with them the order and any gap."]}, "run_times": {"this_property": ["r²SCAN single point with force-theorem magnetic anisotropy, 2 runs (12 atoms, 288 k-points, spin-polarised): 47 s and 2.0 min (2,304-point k-mesh for the non-self-consistent bands) on 16 vCPUs (AMD EPYC).", "pymatgen, Ewald sums of magnetic dipoles: 1 s on 4 vCPUs (AMD EPYC).", "Together these used 44 vCPU-minutes."]}}